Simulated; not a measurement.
{"formula": "Al2(CN2)3", "space_group": "R-3c", "property": "spin–orbit splittings at the band edges", "method": {"name": "r²SCAN with spin–orbit coupling", "program": "dft", "known_error": "In our tests on 11 semiconductors with no atom heavier than tellurium, r²SCAN's split-off energies were typically 5% under the measured ones (in Carrier and Wei, arXiv:cond-mat/0403409), while its gaps are usually too narrow, and its spin splittings have had only one test against measurement (Sakano et al., arXiv:1205.3005)."}, "notes": ["The bands, and so the gap, were made self-consistent with spin–orbit coupling, with no atom moved.", "The crystal has an inversion, which with time reversal keeps every level twofold, so no band's spins are split.", "Coordinates of k are in the reciprocal axes of the conventional cell.", "The remaining notes are on the crystal's structure and ground state.", "The gap in r²SCAN is typically 20 to 30% too narrow, by our tests."], "structure": {"cell": {"a": 5.429, "c": 27.472}, "sites": [["Al", "12c", 0, 0, 0.1652], ["C", "18e", 0.3137, 0, 0.25], ["N", "36f", 0.001, 0.3874, 0.54]], "relaxed_in": "r²SCAN", "starting_structure": "a calculated one from the Alexandria database"}, "values": {"r²SCAN_gap_without_the_coupling_eV": 3.41, "r²SCAN_gap_with_the_coupling_eV": 3.41, "valence_top_at": "near k = (0.08, 0.08, 0)", "conduction_bottom_at": "Γ", "valence_spin_splitting_meV": 0, "valence_spin_splitting_coefficient_α_eV_Å": 0, "conduction_spin_splitting_meV": 0, "conduction_spin_splitting_coefficient_α_eV_Å": 0}, "ground_state": {"method": "r²SCAN", "program": "dft", "energy_above_hull_meV_per_atom": 70, "magnetic_order": "none"}, "notes_on_the_results": {"notes": ["Without the coupling, neither edge is a threefold level that lies clear of the other bands, so no split-off energy is given."]}, "run_times": {"this_property": ["r²SCAN+SOC single point with band energies (22 atoms, 49 k-points, with a search for the band edges over many further k-points): 9 s on 16 vCPUs (AMD EPYC)."]}}